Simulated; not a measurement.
{"formula": "BaYCo2O5", "space_group": "Pmma", "property": "relaxed structure and formation energy", "method": {"name": "r²SCAN", "program": "dft", "known_error": "On oxides and halides in our tests, it missed measured formation enthalpies by 0.07 eV per atom and volumes by 1% on average. Its competing phases and elements may have used any of our builds. Put on one zero, their energies agreed within 0.13 meV per atom in nine of ten, but about one magnetic run in fifty ended in another state."}, "notes": ["A learned potential took the relaxation's first steps, and DFT finished it. No distortion of lower symmetry was looked for, except any that an order of spins or orbitals brings, so the crystal may be unstable against one.", "The hull is built from a list of measured and predicted phases of these elements, in the same method. Most of those were relaxed by a learned potential and then loosely by DFT, which in a few left the potential's cell as it was.", "In our tests the cohesive energies of 22 transition metals missed by 0.4 eV per atom on average, and a compound carries its elements' errors in proportion.", "A label such as Co1 counts that element's sites, in the structure's order.", "Its gap is called direct or indirect in the zone of the magnetic cell, which is twice as large as the crystal's primitive cell and folds its bands.", "r²SCAN can choose the wrong magnetic order, or give one to a crystal that really has none.", "r²SCAN puts the magnetic metals Cr, Fe and Co too low in energy beside many of their compounds, so this crystal's energy above the hull may be too high."], "caution": "Some of these results are doubtful; see the notes after them.", "structure": {"cell": {"a": 7.797, "b": 3.88, "c": 7.446}, "sites": [["Ba", "2a", 0, 0, 0], ["Y", "2c", 0, 0, 0.5], ["Co", "2f", 0.25, 0.5, 0.2476], ["Co", "2f", 0.25, 0.5, 0.7284], ["O", "2e", 0.25, 0, 0.3125], ["O", "2e", 0.25, 0, 0.6898], ["O", "2f", 0.25, 0.5, 0.0041], ["O", "4j", 0.0041, 0.5, 0.3112]], "relaxed_in": "r²SCAN", "before_relaxation": {"source": "a measured one from the Crystallography Open Database", "space_group": "Pmma", "cell": {"a": 7.823, "b": 3.875, "c": 7.437}, "sites": [["Ba", "2a", 0, 0, 0], ["Y", "2c", 0, 0, 0.5], ["Co", "2f", 0.25, 0.5, 0.245], ["Co", "2f", 0.25, 0.5, 0.729], ["O", "2e", 0.25, 0, 0.317], ["O", "2e", 0.25, 0, 0.693], ["O", "2f", 0.25, 0.5, 0.006], ["O", "4j", 0.0153, 0.5, 0.3105]]}}, "values": {"formation_energy_eV_per_atom": -2.356, "energy_above_hull_meV_per_atom": 29, "cohesive_energy_eV_per_atom": 5.67, "band_gap_eV": 0.24, "gap_is_direct": true, "least_direct_gap_eV": 0.24, "density_g_per_cm3": 6.25, "volume_Å3_per_atom": 12.51, "magnetic_order": "antiferromagnetic", "kind_of_order_is_decided_in_this_method": true, "net_moment_μB_per_formula_unit": 0.0, "dimensions_of_bonding": 3, "is_polar": false, "nearest_neighbours_Å": {"Co–O": 1.81, "Y–O": 2.4, "Ba–O": 2.75}, "neighbours": {"Ba": "12 O (4 at 2.75, 6 at 3.02 and 2 at 3.04 Å) [BaO₁₂ cuboctahedron]", "Y": "8 O (6 at 2.40 and 2 at 2.41 Å) [YO₈ cube]", "Co1": "5 O (1 at 1.81, 2 at 1.97 and 2 at 2.00 Å) [CoO₅ square pyramid]", "Co2": "5 O (2 at 1.96, 2 at 2.00 and 1 at 2.05 Å) [CoO₅ square pyramid]", "O1, O2 and O4": "2 Co at 1.96 to 2.00 Å (152 to 163° apart), 2 Y at 2.40 to 2.41 Å and 2 Ba at 3.02 to 3.04 Å", "O3": "2 Co at 1.81 and 2.05 Å (180° apart) and 4 Ba at 2.75 Å"}, "shortest_distances_of_other_pairs_Å": {"Y–Co": 3.23, "Ba–Co": 3.31, "Co–Co": 3.58, "Ba–Y": 3.72, "Ba–Ba": 3.88, "Y–Y": 3.88}, "lowest_mixture_of_other_formulas": [{"formula": "Ba6Y2Co4O15", "space_group": "P2/c", "share_of_atoms": 0.5, "formation_energy_eV_per_atom": -2.54, "structure_is_from": "the Materials Project"}, {"formula": "Co3O4", "space_group": "Fd-3m", "share_of_atoms": 0.292, "formation_energy_eV_per_atom": -1.364, "structure_is_from": "the Materials Project"}, {"formula": "Y2O3", "space_group": "Ia-3", "share_of_atoms": 0.185, "formation_energy_eV_per_atom": -3.871, "structure_is_from": "the Materials Project"}, {"formula": "Co", "share_of_atoms": 0.023}], "energy_above_that_mixture_meV_per_atom": 29}, "measured": ["Measured at an unlisted temperature: a = 7.823 Å, b = 3.875 Å and c = 7.437 Å (Vogt et al., Physical Review Letters 84, 2969, 2000; COD 1528963). The relaxed volume is 0.1% smaller. In the measured cell, the relaxed fractional coordinates put every atom within 0.09 Å of its measured place.", "The measured direction of the moments is along the 3.9 Å axis, at 25 K, by neutron diffraction, on a powder (Vogt et al., Physical Review Letters, 2000).", "Measured on BaYCo2O5 (P4/mmm): formation enthalpy -2044 kJ/mol (with 5.018 oxygen atoms per formula unit, at 298 K, by solution calorimetry).", "Measured: volume 12.52 Å³/atom (diffraction)."], "notes_on_the_results": {"notes": ["Through its 12 O, Ba shares faces with 4 Ba, 2 Y and 8 Co, and corners with 4 Ba and 8 Y. Through its 8 O, Y shares faces with 2 Ba, edges with 4 Y and 8 Co, and corners with 8 Ba. Through its 5 O, each Co shares faces with 4 Ba, edges with 4 Y, and corners with 5 Co (Co–O–Co 152 to 180°).", "The formation energy is relative to bcc Ba, hcp Y (ferromagnetic in r²SCAN, unlike the real metal; the moments lower that metal by about 40 meV per Y atom), ferromagnetic fcc Co (lower in r²SCAN than its usual form) and O₂ molecules.", "Another structure of this formula, one from the Materials Project in space group Pmmm, lies 24 meV per atom above the crystal.", "The relaxed crystal is itself among the listed phases, one from the Materials Project, and the Materials Project or the COD lists a sample in its space group.", "Without a U, the gap in r²SCAN of a compound with moments on an open d shell can be several times too narrow."]}, "run_times": {"relaxation_and_ground_state": ["r²SCAN single point, 4 runs (18 atoms): from 28 s (108 k-points, light settings) to 87 s (108 k-points, spin-polarised, light settings) on 4 vCPUs (Intel Xeon), summing to 3.9 min.", "r²SCAN single point, 17 runs (spin-polarised, light settings): from 10 s (36 atoms, 54 k-points) to 2.2 min (36 atoms, 72 k-points) on 16 vCPUs, summing to 12 min.", "r²SCAN relaxation, with its SCF unconverged (18 atoms, 200 k-points, spin-polarised): 59 s on 16 vCPUs (AMD EPYC).", "r²SCAN relaxation, 2 runs (18 atoms, spin-polarised): 2.0 min (400 k-points, 6 steps) and 52 min (200 k-points, 22 steps) on 16 vCPUs.", "r²SCAN single point, 4 runs (18 atoms, 108 k-points, spin-polarised, light settings): 2.0 to 13 min each on 4 vCPUs (Intel Xeon), summing to 23 min.", "r²SCAN single point, 7 runs (spin-polarised, light settings): from 30 s (18 atoms, 160 k-points) to 2.1 min (36 atoms, 80 k-points) on 16 vCPUs, summing to 7.7 min.", "r²SCAN relaxation, 4 runs: from 17 s (18 atoms, 200 k-points, 7 steps) to 2.0 min (36 atoms, 96 k-points, spin-polarised, 2 steps) on 16 vCPUs (Intel Xeon), summing to 5.1 min.", "r²SCAN single point with band energies, 3 runs (36 atoms, 96 k-points, spin-polarised): from 30 s (bands at 16 k-points) to 2.3 min (bands at 85 k-points) on 16 vCPUs, summing to 4.0 min.", "Together these used 24 vCPU-hours."]}}